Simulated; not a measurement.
{"formula": "AgZrF6", "space_group": "P-1", "property": "refractive index and optical absorption", "method": {"name": "r²SCAN by independent particles, moved to HSE06's gap, without excitons, local fields, phonons or spin–orbit coupling", "program": "dft", "known_error": "We have no test on magnets, and in our tests on 54 other crystals with direct gaps over 1.2 eV, it missed the refractive index measured below the gap by 3% on average."}, "notes": ["The onsets share the error of HSE06's gap. We have no test on such magnets, and in our tests on 44 magnetic insulators of 3d metals HSE06 missed the measured gap by 0.7 eV on average.", "The remaining notes are on the crystal's structure and ground state.", "r²SCAN can choose the wrong magnetic order, or give one to a crystal that really has none."], "caution": "Some of these results are doubtful; see the notes after them.", "structure": {"cell": {"a": 5.294, "b": 5.248, "c": 5.757, "alpha": 64.97, "beta": 88.95, "gamma": 61.38}, "sites": [["Ag", "1a", 0, 0, 0], ["Zr", "1f", 0.5, 0, 0.5], ["F", "2i", 0.139, 0.1198, 0.2611], ["F", "2i", 0.2415, 0.1522, 0.7366], ["F", "2i", 0.4237, 0.4489, 0.2774]], "relaxed_in": "r²SCAN", "starting_structure": "a calculated one from the Alexandria database"}, "values": {"refractive_index_at_long_wavelengths": 1.58, "electronic_permittivity": 2.5, "refractive_index_at_589_nm": 1.62, "refractive_index_at_589_nm_by_polarisation": {"at 52° from b": 1.52, "at 19° from a": 1.66, "at 11° from c": 1.67}, "birefringence_at_long_wavelengths": 0.122, "birefringence_at_589_nm": 0.152, "abbe_number": 17, "onset_of_direct_absorption_at_1_per_μm_eV": 2.99, "onset_above_band_gap_eV": 0.04, "onset_of_direct_absorption_at_10_per_μm_eV": 3.45, "direct_absorption_at_589_nm_per_μm": 0, "efficiency_of_an_ideal_solar_cell_0.5_μm_thick_by_direct_absorption_percent": 2.8}, "ground_state": {"method": "r²SCAN", "program": "dft", "energy_above_hull_meV_per_atom": 70, "magnetic_order": "antiferromagnetic"}, "notes_on_the_results": {"notes": ["Every transition is moved up by 1.93 eV, which makes the least direct gap 2.97 eV, as in HSE06. The band gap in HSE06 is 2.95 eV, and without phonons nothing is absorbed between the two.", "The transition across r²SCAN's least direct gap is forbidden or nearly so: its Kane energy 2|p|²/m is under 0.01 eV. No transition at that point up to 3.0 eV higher has a mean Kane energy of 1 eV.", "The polarisations' onsets lie close together: their spread, from where one reaches 1 per μm to where all do, is 0.06 eV.", "Up to 10 eV, the mean ε₂, smoothed by 0.1 eV, has 6 peaks, of which the lowest in energy and the most prominent are 1.6 at 3.5 eV, 0.74 at 5.0 eV, 2.3 at 6.6 eV and 0.66 at 8.2 eV.", "Sunlight (AM1.5G) offers 2.2 mA/cm² above the band gap of 2.95 eV, of which a film 500 nm thick on a mirror, with no reflection at its front, absorbs 1.1. With only the radiative loss of a perfect absorber with that gap, a film's efficiency would be 2.8%. That is as uncertain as the absorption near the edge.", "The shift exceeds the gap that it corrects, so the strength of the absorption near the edge is uncertain. Where that absorption is strong, the index is uncertain too, even at long wavelengths. In a magnet one shift for all transitions is crude, and those within an ion's own shell, which colour many such crystals, are missing.", "The remaining notes are on the crystal's structure and ground state.", "Learned potentials relaxed some other structures of this formula and put them higher, and DFT didn't calculate them, so one may still be lower.", "Without a U, the gap in r²SCAN of a compound with moments on an open d shell can be several times too narrow."]}, "run_times": {"this_property": ["HSE06 single point with band energies (16 atoms, 32 k-points, bands at 2 k-points, spin-polarised): 44 s on 16 vCPUs (AMD EPYC).", "r²SCAN single point with independent-particle optics (16 atoms, 168 k-points, 135 bands, k·p interpolation between the k-points, spin-polarised): 74 s on 16 vCPUs (AMD EPYC).", "r²SCAN single point with independent-particle optics (16 atoms, 168 k-points, 1 k-point for the optics, 32 empty bands, spin-polarised): 29 s on 16 vCPUs (AMD EPYC).", "Together these used 39 vCPU-minutes."]}}